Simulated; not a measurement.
{"formula": "Mg2VCo5B2", "space_group": "P4/mbm", "property": "a calculation that gave no result", "of": {"calculation": "magnetocrystalline anisotropy", "settings": {"functional": "r2SCAN", "self-consistent": false}}, "method": {"name": "magnetocrystalline anisotropy, for the crystal as relaxed in r²SCAN", "program": "dft"}, "notes": ["The remaining notes are on the crystal's structure and ground state.", "r²SCAN puts the magnetic metals Cr, Fe and Co too low in energy beside many of their compounds, so one that has been made can seem unstable, most of all where that element is among its competing phases."], "caution": "The crystal's structure or ground state is in some doubt; see the notes after the results.", "structure": {"cell": {"a": 8.664, "c": 2.802}, "sites": [["Mg", "4g", 0.1765, 0.6765, 0], ["V", "2a", 0, 0, 0], ["Co", "2c", 0, 0.5, 0.5], ["Co", "8j", 0.0683, 0.2164, 0.5], ["B", "4g", 0.3795, 0.8795, 0]], "relaxed_in": "r²SCAN", "starting_structure": "a calculated one from the Alexandria database"}, "ground_state": {"method": "r²SCAN", "program": "dft", "energy_above_hull_meV_per_atom": 107, "magnetic_order": "ferrimagnetic", "kind_of_order_is_decided_in_this_method": false}, "notes_on_the_results": {"notes": ["The anisotropy is not settled, since the spins' response to spin–orbit coupling comes out unstable. An unstable response may be the method's fault, or the calculated collinear order may be no minimum.", "The remaining notes are on the crystal's structure and ground state.", "DFT often gives a metal weak moments that the real one lacks, so this one's may not be real."]}, "run_times": {"this_calculation": ["r²SCAN single point with force-theorem magnetic anisotropy, stopped by an error, 3 runs (20 atoms, 162 k-points, spin-polarised): 4.5 to 9.7 min each on 16 vCPUs (Intel Xeon), summing to 20 min."]}}